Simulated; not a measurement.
{"formula": "Ti12Zn3Ga", "space_group": "P4/mmm", "property": "electric field gradients and quadrupole couplings", "method": {"name": "r²SCAN", "program": "dft", "known_error": "In our tests on 74 crystals, none a known magnet or with a U, 83 quadrupole couplings lay typically 10% from the measured ones, but small ones can be far off, and in four salts with nearly degenerate d orbitals Fe's Mössbauer splittings were mostly 1.6 to 3 times too large."}, "notes": ["The gradients are for atoms at rest. Vzz is the tensor's principal value of largest size. A coupling is the size of eQVzz/h, for the isotope's tabulated quadrupole moment Q (Stone, IAEA, INDC(NDS)-0833, 2021). A site's number counts its element's sites in the structure's order.", "The gradients are those of the magnetic state, whose order, uneven filling of the orbitals or slight distortion can give a site a gradient or an asymmetry that the structure's symmetry forbids. Where it makes a site's atoms differ, the largest is given. An NQR line leaves out the hyperfine field of that order, which would split it.", "The remaining notes are on the crystal's structure and ground state.", "r²SCAN can give a metal moments that are too large, or that the real one lacks, and can choose the wrong order."], "structure": {"cell": {"a": 4.022, "c": 15.971}, "sites": [["Ti", "1a", 0, 0, 0], ["Ti", "1b", 0, 0, 0.5], ["Ti", "2g", 0, 0, 0.2497], ["Ti", "4i", 0, 0.5, 0.1251], ["Ti", "4i", 0, 0.5, 0.3754], ["Zn", "1c", 0.5, 0.5, 0], ["Zn", "2h", 0.5, 0.5, 0.2495], ["Ga", "1d", 0.5, 0.5, 0.5]], "relaxed_in": "r²SCAN", "starting_structure": "a calculated one from the Alexandria database"}, "values": {"sites": {"Ti1": {"Vzz_1e21_V_per_m2": -0.78, "asymmetry": 0.0, "isotope": "49Ti", "quadrupole_coupling_size_MHz": 4.67, "highest_NQR_line_MHz": 1.0}, "Ti2": {"Vzz_1e21_V_per_m2": -2.65, "asymmetry": 0.0, "isotope": "49Ti", "quadrupole_coupling_size_MHz": 15.8, "highest_NQR_line_MHz": 3.39}, "Ti3": {"Vzz_1e21_V_per_m2": -1.01, "asymmetry": 0.0, "isotope": "49Ti", "quadrupole_coupling_size_MHz": 6.02, "highest_NQR_line_MHz": 1.29}, "Ti4": {"Vzz_1e21_V_per_m2": 0.7, "asymmetry": 0.78, "isotope": "49Ti", "quadrupole_coupling_size_MHz": 4.2, "highest_NQR_line_MHz": 0.841}, "Ti5": {"Vzz_1e21_V_per_m2": -1.75, "asymmetry": 0.45, "isotope": "49Ti", "quadrupole_coupling_size_MHz": 10.4, "highest_NQR_line_MHz": 2.19}, "Zn1": {"Vzz_1e21_V_per_m2": -0.22, "asymmetry": 0.0, "isotope": "67Zn", "quadrupole_coupling_size_MHz": 0.643, "highest_NQR_line_MHz": 0.193}, "Zn2": {"Vzz_1e21_V_per_m2": -0.24, "asymmetry": 0.0, "isotope": "67Zn", "quadrupole_coupling_size_MHz": 0.706, "highest_NQR_line_MHz": 0.212}, "Ga": {"Vzz_1e21_V_per_m2": -0.54, "asymmetry": 0.0, "Vzz_axis": "along c", "isotope": "69Ga", "quadrupole_coupling_size_MHz": 2.25, "highest_NQR_line_MHz": 1.12}}}, "ground_state": {"method": "r²SCAN", "program": "dft", "energy_above_hull_meV_per_atom": 16, "magnetic_order": "antiferromagnetic"}, "notes_on_the_results": {"notes": ["By Löwdin's projections, Ga's p orbital along the axis of Vzz holds 1.02 electrons, and the two across it 0.98 each on average. These counts move charge from anions to cations, so they compare only between sites with like neighbours, and to about 0.03 electron. In our tests an imbalance of under 0.2 electron followed the gradient poorly.", "At Ti1, Ti2, Ti3, Ti4, Ti5, Zn1 and Zn2, a coarser mesh of k-points may change the gradient by up to a quarter, or by 0.04 × 10²¹ V/m² where it is small."]}, "run_times": {"this_property": ["r²SCAN single point with electric field gradients, 2 runs (16 atoms, spin-polarised): 67 s (324 k-points) and 1.8 min (726 k-points) on 16 vCPUs (AMD EPYC).", "r²SCAN single point (16 atoms, 864 k-points, spin-polarised): 2.1 min on 16 vCPUs (AMD EPYC).", "Together these used 81 vCPU-minutes."]}}